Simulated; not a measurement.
{"formula": "TaO(PO4)", "space_group": "P4/n", "property": "effective masses", "method": {"name": "r²SCAN without spin–orbit coupling or phonons, as the bare bands' conductivity masses, averaged over each edge's carriers at 300 K", "program": "The DFT code and BoltzTraP2 26.3.1", "known_error": "In our tests against HSE06 with spin–orbit coupling, r²SCAN's mean masses were 8% off for the electrons of 12 semiconductors and 13% off for the holes of nine, which were mostly too light."}, "notes": ["A carrier's mass is the harmonic mean over directions.", "The distance to the next band is the least at one k-point, among the states within 0.1 eV of the edge.", "Spin–orbit coupling on its heavy atoms can change the masses markedly.", "Coordinates of k are in the reciprocal axes of the conventional cell.", "The remaining notes are on the crystal's structure and ground state.", "In a wide-gap oxide of Ti, V, Nb, Ta, Mo or W, the gap in r²SCAN is typically 0 to 15% below the measured edge of absorption, by our tests."], "caution": "The crystal's structure or ground state is in some doubt; see the notes after the results.", "values": {"electron_mass_mₑ": 1.9, "electron_masses_by_direction_mₑ": {"in the ab plane": 2.0, "along c": 1.7}, "electron_density_of_states_mass_mₑ": 3.7, "effective_density_of_conduction_states_at_300_K_per_cm3": 1.8e+20, "conduction_bottom_at": "near k = (0.47, 0.4, 0)", "distance_to_the_next_conduction_band_eV": 0.0, "hole_mass_mₑ": 2.3, "hole_masses_by_direction_mₑ": {"in the ab plane": 2.6, "along c": 1.8}, "hole_density_of_states_mass_mₑ": 7.1, "effective_density_of_valence_states_at_300_K_per_cm3": 4.8e+20, "valence_top_at": "R", "distance_to_the_next_valence_band_eV": 0.0}, "structure": {"origin_choice": 2, "cell": {"a": 6.447, "c": 3.998}, "sites": [["Ta", "2c", 0.25, 0.25, 0.2677], ["P", "2a", 0.25, 0.75, 0], ["O", "2c", 0.25, 0.25, 0.7206], ["O", "8g", 0.0557, 0.738, 0.7821]], "relaxed_in": "r²SCAN", "starting_structure": "a calculated one from the Materials Project"}, "ground_state": {"method": "r²SCAN", "program": "dft", "energy_above_hull_meV_per_atom": 20, "magnetic_order": "none"}, "notes_on_the_results": {"notes": ["Two bands meet at the valence top.", "The remaining notes are on the crystal's structure and ground state.", "The crystal lies 20 meV per atom above another structure of this formula, one from the Materials Project in space group Pnma."]}, "run_times": {"this_property": ["r²SCAN single point with band energies, 3 runs (14 atoms, 54 k-points): from 7 s (bands at 48 k-points) to 8 s (bands at 49 k-points) on 4 vCPUs (AMD EPYC), summing to 22 s.", "r²SCAN single point with band energies, 4 runs (14 atoms, 54 k-points): from 7 s (bands at 285 k-points) to 9 s (bands at 320 k-points) on 16 vCPUs (AMD EPYC), summing to 33 s.", "BoltzTraP2, band interpolation and Boltzmann transport (14 atoms, 11 bands, 590 irreducible k-points): 23 s on 4 vCPUs (Intel Xeon).", "Together these used 12 vCPU-minutes."]}}